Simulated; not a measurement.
{"formula": "C7H4CdN4O3", "space_group": "P2_1/c", "property": "Bader charges", "method": {"name": "r²SCAN+rVV10, with Bader's analysis of the density", "program": "our DFT code", "known_error": "In our tests on over 100 crystals, our DFT code's and VASP's mean charges of an element differed by 0.01 e in the median, and by about 0.3 e at most, in perchlorates, where our DFT code's match a calculation with all the electrons."}, "notes": ["Sites are numbered by element in the order of the structure's list, and are given only where an element's atoms differ by 0.05 e or more.", "A Bader charge is not an oxidation state: in a salt it's usually smaller, and in an alloy it also counts how the atoms share the space.", "Our own script averages the atoms' charges, and gives any maximum of the density on a bond between two like atoms of a non-metal or metalloid to those atoms.", "The remaining notes are on the crystal's structure and ground state.", "The gap in r²SCAN+rVV10 is typically 20 to 30% too narrow, by our tests."], "caution": "The crystal's structure or ground state is in some doubt; see the notes after the results.", "structure": {"cell": {"a": 9.51, "b": 10.188, "c": 8.588, "beta": 108.72}, "sites": [["Cd", "4e", 0.219, 0.249, 0.3225], ["C", "4e", -0.0016, 0.0041, 0.7547], ["C", "4e", 0.0866, 0.6491, 0.9325], ["C", "4e", 0.1697, 0.5342, 0.977], ["C", "4e", 0.2243, 0.7435, 0.6535], ["C", "4e", 0.2799, 0.524, 0.1327], ["C", "4e", 0.4255, 0.1531, 0.1801], ["C", "4e", 0.4311, 0.6543, 0.3631], ["O", "4e", 0.303, 0.1467, 0.0655], ["O", "4e", 0.3499, 0.0746, 0.7], ["O", "4e", 0.4365, 0.1632, 0.329], ["N", "4e", 0.0219, 0.1277, 0.7128], ["N", "4e", 0.1146, 0.0571, 0.3553], ["N", "4e", 0.1135, 0.7368, 0.5174], ["N", "4e", 0.3031, 0.6458, 0.2154], ["H", "4e", 0.064, 0.5422, 0.3682], ["H", "4e", 0.2599, 0.6557, 0.7274], ["H", "4e", 0.4276, 0.7465, 0.4265], ["H", "4e", 0.4291, 0.5744, 0.4466]], "relaxed_in": "r²SCAN+rVV10", "starting_structure": "a measured one from the Crystallography Open Database"}, "values": {"mean_charges_e": {"Cd": 1.35, "C": 1.02, "O": -1.26, "N": -1.31, "H": 0.12}, "charges_of_unlike_sites_e": {"C1": 1.06, "C2": 1.02, "C3": 0.45, "C4": 1.18, "C5": 1.37, "C6": 1.75, "C7": 0.33, "H1": 0.16, "H2": 0.11, "H3": 0.12, "H4": 0.1}, "mean_basin_volumes_Å3": {"Cd": 16.4, "C": 6.9, "O": 17.0, "N": 13.5, "H": 6.0}}, "ground_state": {"method": "r²SCAN+rVV10", "program": "our DFT code", "energy_above_hull_meV_per_atom": 161, "magnetic_order": "none"}, "notes_on_the_results": {"notes": ["The remaining notes are on the crystal's structure and ground state.", "The crystal's relaxation moved far from the starting structure.", "Its volume ends 7% smaller than in the measured structure from which it began."]}, "run_times": {"this_property": ["Our DFT code, r²SCAN+rVV10 single point with Bader charges (76 atoms, 48 k-points): 58 s on 16 vCPUs (AMD EPYC)."]}}